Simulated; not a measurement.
{"formula": "Sr2YFe2AlO7", "space_group": "Ima2", "property": "phonon spectrum", "method": {"name": "harmonic phonons by finite displacements in r²SCAN+U", "program": "Our DFT code for the forces and phonopy 4.13 for the interpolation, with our own scripts for the force constants and sums", "known_error": "In our tests of r²SCAN, 11 of 136 crystals with a measured structure had an imaginary mode, and in 7 crystals whose lowest mode was at 20i to 73i cm⁻¹, VASP's lay within 9 cm⁻¹ of it."}, "notes": ["The force constants are from frozen waves at 5 distinct wavevectors, on a superlattice that is at least 11 Å across.", "The LO–TO splitting is from Born charges and ε∞ found by perturbation theory in our DFT code with PBEsol+U, on the crystal as relaxed in PBEsol+U, with a U of 3.5 eV on Fe, so the longitudinal modes and the highest frequency are less sure than the rest.", "The optical frequencies at Γ are without the shift of the longitudinal modes.", "The zone's boundary is listed only where a wave doubles the cell.", "The dispersion's lines are in the reciprocal axes of the conventional cell, and run from Γ up to the wave that doubles the primitive cell. A point with * is interpolated, which is least sure for the lowest branches, and can make a real mode imaginary. At ζ = 0 the longitudinal modes have their shift for that direction. A mode with * that lies below the lowest calculated one may be the interpolation's own error.", "A negative frequency is an imaginary one.", "Wavevectors q are in the reciprocal axes of the conventional cell. After ≡ comes the shortest equivalent one.", "The remaining notes are on the crystal's structure and ground state.", "In our tests on oxides, the gap in r²SCAN with a U missed measured ones by 0.5 eV on average, and was about as often too wide as too narrow.", "r²SCAN+U can choose the wrong magnetic order, or give one to a crystal that really has none."], "caution": "Some of these results are doubtful; see the notes after them.", "structure": {"cell": {"a": 21.856, "b": 5.763, "c": 5.529}, "sites": [["Sr", "8c", 0.1558, 0.0207, 0], ["Y", "4a", 0, 0, 0.0243], ["Fe", "8c", 0.0812, 0.5049, 1.0072], ["Al", "4b", 0.25, 0.5719, 0.0086], ["O", "4b", 0.25, 0.6803, 0.3119], ["O", "8c", 0.063, 0.2017, 0.7775], ["O", "8c", 0.0724, 0.7037, 0.7208], ["O", "8c", 0.1806, 0.0693, 0.4604]], "relaxed_in": "r²SCAN+U (U = 2.5 eV on Fe)", "starting_structure": "a calculated one from the Materials Project"}, "values": {"has_imaginary_modes": true, "most_imaginary_frequency_cm-1": -21, "most_imaginary_at": "q = (0, 0, 1) ≡ (1, 0, 0)", "highest_frequency_cm-1": 873, "optical_frequencies_at_gamma_cm-1": [18, 24, 59, 61, 85, 97, 105, 107, 116, 118, 133, 135, 136, 142, 145, 149, 152, 153, 154, 165, 169, 169, 173, 180, 189, 194, 211, 211, 218, 222, 232, 233, 240, 241, 249, 249, 264, 266, 266, 274, 285, 295, 316, 318, 324, 329, 332, 335, 355, 359, 362, 371, 375, 379, 411, 421, 422, 443, 462, 476, 481, 508, 524, 532, 554, 557, 559, 612, 640, 709, 753, 766, 789, 807, 819], "highest_longitudinal_frequency_at_gamma_cm-1": 869, "frequencies_at_zone_boundary_cm-1": {"q = (0, 0, 1) ≡ (1, 0, 0)": [-21, -20, 25, 40, 52, 61, 80, 85, 87, 95, 99, 113, 118, 127, 128, 137, 138, 149, 152, 153, 154, 163, 167, 167, 169, 172, 173, 193, 198, 199, 214, 221, 228, 228, 231, 244, 254, 255, 264, 267, 273, 280, 281, 294, 303, 314, 318, 323, 328, 337, 342, 350, 363, 365, 365, 378, 379, 411, 425, 440, 462, 473, 477, 481, 508, 527, 532, 556, 556, 559, 613, 638, 711, 753, 766, 789, 807, 873], "q = (1/2, 1/2, 0)": [16, 53, 62, 65, 68, 70, 72, 94, 102, 104, 111, 112, 123, 127, 132, 136, 144, 150, 152, 160, 162, 166, 168, 171, 192, 195, 201, 202, 204, 205, 210, 211, 215, 216, 222, 222, 232, 243, 247, 250, 260, 262, 284, 295, 299, 311, 315, 315, 354, 356, 364, 364, 377, 380, 389, 406, 407, 425, 436, 445, 458, 463, 464, 464, 485, 498, 505, 565, 595, 598, 629, 631, 725, 754, 773, 790, 809, 822], "q = (0, 1/2, 1/2)": [46, 59, 65, 82, 83, 86, 90, 96, 99, 110, 114, 114, 121, 130, 139, 141, 148, 149, 158, 160, 165, 173, 174, 177, 178, 182, 186, 194, 203, 205, 213, 222, 232, 244, 248, 248, 253, 262, 267, 268, 271, 276, 303, 303, 307, 317, 337, 344, 351, 355, 356, 356, 363, 366, 368, 376, 378, 392, 446, 457, 458, 467, 529, 529, 534, 536, 546, 548, 554, 556, 587, 590, 734, 735, 794, 796, 807, 807], "q = (1/2, 0, 1/2)": [48, 48, 55, 55, 72, 72, 79, 79, 101, 101, 119, 119, 129, 129, 139, 139, 150, 150, 158, 158, 164, 164, 185, 185, 189, 189, 202, 202, 211, 211, 222, 222, 228, 228, 233, 233, 243, 243, 256, 256, 265, 265, 290, 290, 302, 302, 319, 319, 333, 333, 358, 358, 370, 370, 401, 401, 416, 416, 437, 437, 447, 447, 484, 484, 515, 515, 534, 534, 582, 582, 629, 629, 728, 728, 801, 801, 812, 812]}, "dispersion_cm-1": {"(ζ, 0, 0)": {"ζ = 0": [0, 0, 0, 18, 26, 59, 61, 85, 97, 105, 107, 116, 118, 135, 135, 136, 142, 145, 149, 152, 153, 155, 165, 169, 169, 173, 180, 189, 198, 211, 211, 222, 232, 233, 237, 240, 249, 249, 257, 264, 266, 274, 285, 291, 316, 316, 318, 324, 330, 332, 335, 355, 359, 362, 371, 378, 379, 411, 422, 443, 462, 473, 476, 481, 508, 526, 532, 554, 557, 559, 612, 640, 709, 753, 766, 789, 807, 869], "ζ = 1/2*": [-17, -7, 17, 34, 44, 56, 64, 83, 90, 102, 108, 118, 123, 125, 131, 135, 144, 147, 147, 151, 154, 160, 165, 169, 170, 171, 177, 190, 198, 206, 212, 221, 230, 232, 234, 237, 253, 258, 260, 263, 269, 277, 284, 291, 310, 314, 319, 325, 328, 335, 337, 354, 360, 362, 369, 378, 379, 411, 423, 441, 462, 473, 476, 481, 508, 527, 532, 555, 557, 559, 612, 639, 710, 753, 766, 789, 807, 871], "ζ = 1": [-21, -20, 25, 40, 52, 61, 80, 85, 87, 95, 99, 113, 118, 127, 128, 137, 138, 149, 152, 153, 154, 163, 167, 167, 169, 172, 173, 193, 198, 199, 214, 221, 228, 228, 231, 244, 254, 255, 264, 267, 273, 280, 281, 294, 303, 314, 318, 323, 328, 337, 342, 350, 363, 365, 365, 378, 379, 411, 425, 440, 462, 473, 477, 481, 508, 527, 532, 556, 556, 559, 613, 638, 711, 753, 766, 789, 807, 873]}, "(0, ζ, 0)": {"ζ = 0": [0, 0, 0, 24, 34, 59, 61, 85, 97, 105, 107, 116, 120, 133, 135, 136, 142, 145, 152, 153, 154, 156, 165, 169, 169, 173, 180, 191, 194, 211, 218, 222, 225, 233, 236, 240, 241, 249, 258, 266, 266, 274, 275, 285, 295, 316, 318, 325, 329, 335, 348, 355, 362, 371, 375, 379, 411, 418, 421, 434, 454, 462, 476, 481, 508, 524, 532, 557, 559, 600, 612, 640, 731, 753, 766, 789, 817, 819], "ζ = 1/2*": [11, 54, 65, 65, 66, 69, 71, 96, 102, 104, 108, 114, 123, 127, 131, 136, 145, 148, 154, 160, 160, 166, 169, 171, 191, 196, 200, 202, 206, 207, 208, 211, 213, 216, 224, 227, 228, 239, 249, 251, 260, 262, 284, 295, 299, 311, 314, 315, 355, 356, 362, 366, 373, 383, 389, 403, 410, 425, 437, 444, 458, 463, 464, 465, 485, 498, 505, 565, 595, 598, 629, 631, 725, 754, 773, 790, 809, 822], "ζ = 2/3*": [-23, 36, 56, 56, 72, 82, 83, 91, 99, 102, 108, 113, 117, 126, 129, 135, 140, 147, 151, 156, 163, 168, 169, 172, 177, 184, 186, 192, 207, 212, 213, 214, 224, 225, 228, 230, 239, 246, 252, 254, 258, 269, 281, 290, 294, 310, 314, 324, 355, 356, 358, 365, 366, 375, 390, 396, 408, 412, 416, 442, 458, 467, 473, 485, 496, 497, 507, 564, 585, 599, 615, 637, 722, 754, 771, 790, 820, 821], "ζ = 1": [-21, -20, 25, 40, 52, 61, 80, 85, 87, 95, 99, 113, 118, 127, 128, 137, 138, 149, 152, 153, 154, 163, 167, 167, 169, 172, 173, 193, 198, 199, 214, 221, 228, 228, 231, 244, 254, 255, 264, 267, 273, 280, 281, 294, 303, 314, 318, 323, 328, 337, 342, 350, 363, 365, 365, 378, 379, 411, 425, 440, 462, 473, 477, 481, 508, 527, 532, 556, 556, 559, 613, 638, 711, 753, 766, 789, 807, 873]}, "(0, 0, ζ)": {"ζ = 0": [0, 0, 0, 18, 24, 59, 62, 85, 97, 105, 107, 116, 118, 133, 136, 142, 145, 146, 149, 152, 154, 154, 165, 169, 169, 180, 189, 194, 204, 211, 212, 218, 222, 232, 240, 241, 249, 249, 253, 264, 266, 266, 275, 285, 295, 316, 319, 324, 329, 332, 347, 355, 359, 371, 375, 379, 398, 421, 422, 443, 443, 462, 478, 481, 508, 524, 554, 557, 559, 600, 612, 640, 709, 757, 789, 789, 807, 819], "ζ = 1/2*": [42, 52, 56, 60, 64, 66, 84, 91, 91, 103, 117, 123, 127, 130, 135, 144, 146, 153, 157, 159, 162, 165, 183, 186, 186, 192, 202, 204, 207, 215, 217, 223, 227, 231, 232, 233, 242, 246, 250, 260, 263, 266, 290, 291, 300, 303, 316, 324, 330, 333, 357, 359, 370, 370, 398, 406, 410, 421, 433, 442, 443, 448, 484, 484, 515, 515, 534, 534, 581, 584, 626, 631, 726, 729, 798, 803, 812, 812], "ζ = 1": [-21, -20, 25, 40, 52, 61, 80, 85, 87, 95, 99, 113, 118, 127, 128, 137, 138, 149, 152, 153, 154, 163, 167, 167, 169, 172, 173, 193, 198, 199, 214, 221, 228, 228, 231, 244, 254, 255, 264, 267, 273, 280, 281, 294, 303, 314, 318, 323, 328, 337, 342, 350, 363, 365, 365, 378, 379, 411, 425, 440, 462, 473, 477, 481, 508, 527, 532, 556, 556, 559, 613, 638, 711, 753, 766, 789, 807, 873]}}, "density_of_states": {"bin_width_cm-1": 50, "percent_of_modes": [2, 9, 11, 14, 12, 9, 7, 8, 5, 5, 4, 4, 2, 0, 2, 3, 3, 0], "percent_imaginary": 0.1}, "mean_frequency_cm-1": null, "zero_point_energy_meV_per_atom": null, "vibrational_entropy_J_per_K_mol_atoms": null, "isochoric_heat_capacity_J_per_K_mol_atoms": null}, "ground_state": {"method": "r²SCAN+U", "program": "our DFT code", "energy_above_hull_meV_per_atom": 62, "magnetic_order": "antiferromagnetic"}, "notes_on_the_results": {"notes": ["There are imaginary modes at 1 of the 5 wavevectors that were calculated. The lowest calculated mode is 21i cm⁻¹ at the zone-boundary point q = (0, 0, 1) ≡ (1, 0, 0). It has 31% of its kinetic energy on Sr, 29% on O, 19% on Y and 16% on Fe. O moves furthest. So the crystal would probably distort at 0 K, unless zero-point motion prevents it. Heat can make such a structure stable, which harmonic phonons can't show.", "The sums over the modes don't count as values, since they need every mode to be real. With every imaginary mode, which is 0.1% of all, taken as a real one of the same size, the sums over the zone give a mean frequency of 312 cm⁻¹, a zero-point energy of 58.0 meV per atom, and at 298 K an entropy of 23.3 and a heat capacity of 20.1 J/(K·mol of atoms). The lowest gap in the spectrum runs from 640 to 709 cm⁻¹.", "The forces are those of its calculated antiferromagnetic order at 0 K.", "The remaining notes are on the crystal's structure and ground state.", "The lowest calculated mixture of competing phases rests on the fitted energy of Fe, with which that metal's compounds are usually off by 0.1 eV for each of its atoms, and seldom by over 0.3. Alloys and other metal-rich compounds of Fe are left out in r²SCAN+U, and one of them might lower the mixture."]}, "run_times": {"this_property": ["Our DFT code, r²SCAN+U single point, 183 runs (spin-polarised): from 20 s (26 atoms, 72 k-points) to 6.1 min (52 atoms, 36 k-points) on 16 vCPUs, summing to 8.0 h.", "Our DFT code, PBEsol+U single point, 2 runs (26 atoms, 32 k-points, spin-polarised): 45 to 56 s each on 4 vCPUs (Intel Xeon).", "Our DFT code, PBEsol+U single point (26 atoms, 147 k-points, spin-polarised): 28 s on 16 vCPUs (AMD EPYC).", "Our DFT code, PBEsol+U search for the lowest filling of the orbitals (26 atoms, 9 k-points, spin-polarised, light settings): 2.0 min on 4 vCPUs (Intel Xeon).", "Our DFT code, PBEsol+U relaxation (26 atoms, 32 k-points, spin-polarised, 7 steps): 47 s on 16 vCPUs (Intel Xeon).", "Our DFT code, PBEsol+U single point with band energies, 2 runs (26 atoms, 147 k-points, spin-polarised): 31 s (bands at 25 k-points) and 44 s (bands at 68 k-points) on 16 vCPUs (AMD EPYC).", "Our DFT code, PBEsol+U DFPT permittivity and Born charges with their ground state (26 atoms, 48 k-points, further k-points of its own for the field's response, spin-polarised): 4.7 min on 16 vCPUs (Intel Xeon).", "phonopy, phonon spectrum and thermal properties from given force constants (26 atoms): 12 s on 4 vCPUs (AMD EPYC).", "phonopy, phonon density of states from given force constants (26 atoms): 6 s on 4 vCPUs (AMD EPYC).", "phonopy, phonon dispersion from given force constants (26 atoms): 2 s on 4 vCPUs (AMD EPYC).", "Together these used 129 vCPU-hours."]}}